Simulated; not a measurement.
{"formula": "CsTlTiBr6", "space_group": "P312", "property": "spin–orbit splittings at the band edges", "method": {"name": "r²SCAN with spin–orbit coupling", "program": "dft", "known_error": "In our tests on 11 semiconductors with no atom heavier than tellurium, r²SCAN's split-off energies were typically 5% under the measured ones (in Carrier and Wei, arXiv:cond-mat/0403409), while its gaps are usually too narrow, and its spin splittings have had only one test against measurement (Sakano et al., arXiv:1205.3005)."}, "notes": ["The bands, and so the gap, were made self-consistent with spin–orbit coupling, with no atom moved.", "Coordinates of k are in the reciprocal axes of the conventional cell.", "The remaining notes are on the crystal's structure and ground state.", "The gap of a halide in r²SCAN+rVV10 is typically 25 to 35% too narrow, by our tests.", "With spin–orbit coupling a gap in r²SCAN+rVV10 is usually too narrow, so it needn't be nearer the real one than the gap without."], "values": {"r²SCAN_gap_without_the_coupling_eV": 1.67, "r²SCAN_gap_with_the_coupling_eV": 1.56, "valence_top_at": "near k = (0.33, 0.33, 0.24)", "conduction_bottom_at": "near k = (0.17, 0.16, 0)", "valence_spin_splitting_meV": 140, "conduction_spin_splitting_meV": 31}, "structure": {"cell": {"a": 7.806, "c": 6.743}, "sites": [["Cs", "1a", 0, 0, 0], ["Tl", "1d", "1/3", "2/3", 0.5], ["Ti", "1f", "2/3", "1/3", 0.5], ["Br", "6l", 0.4092, 0.0672, 0.7176]], "relaxed_in": "r²SCAN+rVV10", "starting_structure": "a calculated one from the Alexandria database"}, "ground_state": {"method": "r²SCAN+rVV10", "program": "dft", "energy_above_hull_meV_per_atom": 114, "magnetic_order": "none"}, "notes_on_the_results": {"notes": ["Without the coupling, neither edge is a threefold level that lies clear of the other bands, so no split-off energy is given.", "Spins at the valence edge: the band's two branches lie 136 meV apart, with their spins along [0 0 1]. The edge is a valley away from the k-points at which time reversal makes them meet, so it has no linear coefficient. Of such points the band comes nearest to the edge at L, 160 meV lower, near which its branches part by 2αk, with α of 0.47 eV Å roughly along [0 1 0], 0.15 along [2 1 0], and next to nothing at right angles to both.", "Spins at the conduction edge: the band's two branches lie 31 meV apart. The edge is a valley away from the k-points at which time reversal makes them meet, so it has no linear coefficient."]}, "run_times": {"this_property": ["r²SCAN single point, 2 runs (9 atoms): 12 s (36 k-points) and 23 s (150 k-points) on 4 vCPUs (Intel Xeon).", "r²SCAN single point with band energies, 3 runs (9 atoms, 36 k-points): from 23 s (bands at 19 k-points) to 26 s (bands at 40 k-points) on 4 vCPUs (Intel Xeon), summing to 74 s.", "r²SCAN+SOC single point with band energies (9 atoms, 36 k-points, with a search for the band edges over many further k-points): 55 s on 16 vCPUs (Intel Xeon).", "Together these used 22 vCPU-minutes."]}}